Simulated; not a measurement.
{"formula": "AuGeAs", "space_group": "C2", "property": "point defect", "of": {"defect": "P on As's site"}, "method": {"name": "r²SCAN supercell at one k-point, searched from several starting structures in PBEsol, corrected for its size, and set against HSE06's band edges", "program": "VASP 6.6.1, with our DFT code for the band edges and the permittivity, and pydefect 0.10.1 for the correction"}, "notes": ["Charges from +2 to −2 were calculated, in a supercell of 48 atoms whose images lie 9.8 Å apart. There, at one mean-value k-point, away from Γ, VASP relaxed 15 defect structures with PBEsol, and then, with r²SCAN, the best at each charge that the defect held. A relaxation stops, often at its first step in the second functional, once it is predicted to gain under 4 meV more in the first or 8 meV in the second, and that gain is counted. One that runs out of steps may have up to 50 meV left. The size correction (after Kumagai and Oba) uses a static permittivity of 16 to 35 by axis.", "An electron that might trap itself beside it wasn't sought. Only the nearest neighbours are listed, so longer bonds may be left out."], "caution": "The crystal's structure or ground state is in some doubt; see the notes after the results.", "structure": {"cell": {"a": 7.51, "b": 6.267, "c": 6.338, "beta": 118.85}, "sites": [["Au", "4c", 0.2486, 0, 0.2468], ["Ge", "4c", 0.1858, 0.3693, 0.0791], ["As", "4c", 0.1853, 0.1255, 0.5851]], "relaxed_in": "r²SCAN", "starting_structure": "a calculated one from the Materials Project"}, "values": {"host_band_gap_eV": 0.45, "stable_charges": [0], "transition_levels": [], "formation_energy_with_fermi_level_at_valence_band_top_eV": {"0": 0.2}, "formation_energy_with_fermi_level_in_mid_gap_eV": 0.2, "growth_for_these_energies": {"favours_the_defect": "most", "chemical_potentials_from_elements_at_0_K_eV": {"P": -0.34, "As": -0.08}, "in_equilibrium_with": ["solid AuGeP from our own calculations"]}}, "ground_state": {"method": "r²SCAN", "program": "our DFT code", "energy_above_hull_meV_per_atom": 36, "magnetic_order": "none"}, "notes_on_the_results": {"notes": ["Aligned by the mean electrostatic potential, HSE06's valence-band top lies 0.10 eV below r²SCAN's, and its conduction-band bottom 0.10 eV above r²SCAN's, whose gap is 0.26 eV with the supercell's settings. These values leave out spin–orbit coupling, which hardly changes the ground state's gap. Unless it is said below, a deep level stays put while those edges move, so its depth changes by that edge's shift.", "The defect is neutral at every Fermi level, with no level in the gap.", "At a charge of 0, it has 1 As at 2.37 Å, 1 Ge at 2.38 Å and 2 Au at 2.45 Å, where As had 1 As at 2.45 Å, 1 Ge at 2.46 Å and 2 Au at 2.53 Å.", "The remaining notes are on the crystal's structure and ground state.", "The crystal lies 36 meV per atom above another structure of this formula, one from our own calculations in space group Cc.", "In r²SCAN, a gap as narrow as this crystal's is often half the real one, or less."], "on_the_method": {"known_error": "This sort of defect wasn't checked systematically, but donors' levels deeper than 0.1 eV were 0.4 eV from measured ones on average, and anion vacancies' 0.6 eV; formation energies were 0.5 eV off for Schottky and Frenkel pairs, nearly all in halides, and a like calculation of neutral oxygen vacancies was 0.8 eV off."}}, "run_times": {"this_property": ["Our DFT code, r²SCAN single point (6 atoms, 75 k-points): 8 s on 4 vCPUs (AMD EPYC).", "Our DFT code, HSE06 single point with band energies, 4 runs (6 atoms, 147 k-points): from 3.0 min (bands at 9 k-points) to 5.5 min (bands at 17 k-points) on 16 vCPUs (AMD EPYC), summing to 18 min.", "Our DFT code, r²SCAN single point with band energies (6 atoms, 144 k-points, bands at 4 k-points): 12 s on 4 vCPUs (AMD EPYC).", "Our DFT code, r²SCAN DFPT Γ-point phonons, permittivity and Born charges with their ground state (6 atoms, 300 k-points, 1,690-point k-mesh for the density and further k-points of its own for the field's response): 3.8 min on 16 vCPUs (AMD EPYC).", "pydefect, finite-size charge corrections, 12 runs: 2 to 3 s each on 4 vCPUs (AMD EPYC), summing to 32 s.", "Its runs, timed or not, include those on the perfect crystal, and any on an element, but not those behind its hull of competing phases."]}}